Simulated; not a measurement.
{"formula": "BaSrZn2O2Se2", "space_group": "P3m1", "property": "large polarons", "method": {"name": "r²SCAN, by Fröhlich's model and Feynman's solution of it, from the band masses, the Born charges and the vibrations at Γ", "program": "dft", "known_error": "In our tests on six simple semiconductors and halides, the electrons' coupling lay within 20% of the value that follows from measurements in five (listed by Devreese, arXiv:cond-mat/0004497) and was half of it in CuCl (whose measured phonon we took from memory), and holes, edges of d or f bands and compounds of Pb, Bi or Po weren't tested."}, "notes": ["Spin–orbit coupling is left out. Where an edge is made of the levels of Se, other than s levels, it can change that carrier's mass severalfold, and the other values change with the mass.", "Masses are in electron masses, at the polar phonons' energy from each band edge, and α is the Fröhlich coupling. The model leaves out short-range forces, which can trap a carrier whatever its α.", "The remaining notes are on the crystal's structure and ground state.", "The gap in r²SCAN is typically 20 to 30% too narrow, by our tests."], "structure": {"cell": {"a": 4.091, "c": 12.048}, "sites": [["Ba", "1a", 0, 0, 0], ["Sr", "1b", "1/3", "2/3", 0.4996], ["Zn", "1c", "2/3", "1/3", 0.2891], ["Zn", "1c", "2/3", "1/3", 0.7716], ["O", "1c", "2/3", "1/3", 0.4456], ["O", "1c", "2/3", "1/3", 0.9285], ["Se", "1a", 0, 0, 0.6974], ["Se", "1b", "1/3", "2/3", 0.2145]], "relaxed_in": "r²SCAN", "starting_structure": "a calculated one from the Open Quantum Materials Database"}, "values": {"electron_frohlich_coupling": 1.1, "electron_polaron_binding_meV": 40, "electron_polaron_mass_m_e": 0.27, "hole_frohlich_coupling": 2.11, "hole_polaron_binding_meV": 78, "hole_polaron_mass_m_e": 1.6, "mean_longitudinal_polar_phonon_meV": 36}, "ground_state": {"method": "r²SCAN", "program": "dft", "energy_above_hull_meV_per_atom": 24, "magnetic_order": "none"}, "notes_on_the_results": {"notes": ["ε∞ is 4.88 and ε₀ is 10.9, and 1/ε∞ − 1/ε₀, as a mean over directions, is 0.114. The longitudinal polar modes that screen most lie between 22 and 70 meV. One mean stands for them only roughly.", "Electrons, at Γ: the conductivity mass is 0.22, and α uses ⟨√m⟩² = 0.23. Summed over the polar modes, α is 1.10, and with a mean phonon of 36 meV the length √(ħ/2mω) is 21.5 Å. The polaron is bound by 40.0 meV, and its mass is 0.27.", "Holes, at Γ: the conductivity mass is 1.0, and α uses ⟨√m⟩² = 0.84, over 2 bands. Summed over the polar modes, α is 2.11, and with a mean phonon of 36 meV the length √(ħ/2mω) is 11.3 Å. The polaron is bound by 77.7 meV, and its mass is 1.6. With the band's anisotropy, the coupling is taken to add to the polaron's mass as α = 2.40 would in a round band. The bands' mixing, which is left out, would make the polaron heavier. By direction and band, the masses run from about 0.17 to 2.7 or more, so one mass stands for them only roughly."]}, "run_times": {"this_property": ["r²SCAN DFPT Γ-point phonons, permittivity and Born charges with their ground state (8 atoms, 144 k-points, further k-points of its own for the field's response): 45 s on 16 vCPUs (AMD EPYC).", "r²SCAN single point with band energies (8 atoms, 72 k-points, bands at 56 k-points): 19 s on 4 vCPUs (AMD EPYC).", "Together these used 13 vCPU-minutes."]}}